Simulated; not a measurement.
{"material": "KNbO₃/La₀.₅Y₀.₅InO₃ on La₀.₅Y₀.₅InO₃(001)", "family": "junctions of perovskite oxides", "design": {"substrate": "La0.5Y0.5InO3", "face": "001", "first": "KNbO3", "second": "La0.5Y0.5InO3"}, "junction": "KNbO₃/La₀.₅Y₀.₅InO₃ on La₀.₅Y₀.₅InO₃(001)", "structure": "perovskite", "substrate": "La₀.₅Y₀.₅InO₃", "face": "(001)", "method": {"program": "dft", "version": "0.2.0 for most permittivities and relaxations of superlattices", "settings": "PAW at 520 eV. Each layer is relaxed in r²SCAN as a strained bulk crystal. Its band edges are those of a dielectric-dependent hybrid, which is PBE0 with its share of exact exchange set once to the inverse of the layer's electronic permittivity in r²SCAN. r²SCAN adds the shifts from a finer k-mesh and from spin–orbit coupling. The potentials at the atoms of an r²SCAN superlattice line up the two layers, whose middles are held while the interfaces relax, and the barriers are the mean of its two interfaces'."}, "check_against_measurements": {"summary": "The barrier for holes was compared with five measured junctions (Schafranek et al., 2011; Treske et al., 2015; Baniecki et al., 2017; Kim et al., 2019; Hoffmann et al., 2026), which are too few for a verdict. Two of the five are photoemission values that their authors think 0.3 and 0.4 eV too small, and two more junctions were left out since laboratories disagree. Its mean error was 0.58 eV in a value, more than the measured values' mean size of 0.34 eV, and 0.43 eV in a change between two junctions, which beats predicting no change (0.73 eV) only through one of the five. Two barriers calculated as 1.1 eV were measured as 0.16 and 0.30 eV, and one calculated as −0.54 eV as 0.15 eV. HSE06, which hadn't been chosen beforehand, did better on the same five, with 0.37 eV in a value and 0.16 eV in a change. The barrier for electrons did worse than predicting no change, with a mean error of 1.2 eV on six junctions, whose values were derived from valence offsets and gaps, or from tunnelling fits that their authors call underestimates (Kim et al., 2017 and 2019; Cho et al., 2021). Alloys and the gaps are unchecked.", "properties": {"barrier for holes": {"bar": "missed, with too few cases, an error in a change of 0.43 eV, against a bar of 0.35 and 0.73 for predicting no change, and an error in a value of 0.58 eV, against a bar of 0.17", "least_change_taken_as_resolved": "0.75 eV"}}, "failed": {"barrier for electrons": "an error in a change of 0.83 eV, against a bar of 0.13 and 0.27 for predicting no change"}}, "warnings": "An alloy is one small ordered cell, the interfaces are undoped, and the atoms don't vibrate. Whether a layer could be grown, or would relax its strain, separate or take another structure, is untested. Each bulk layer keeps a centre of inversion, so a ferroelectric is calculated unpolarised. The superlattice's free planes can polarise. In five junctions with a titanate, barring their moves in the plane changed the r²SCAN line-up by up to 0.05 eV. Relaxed in the DFT code's r²SCAN, eleven alloys' lattice constants lay from 0.1% below to 0.8% above the interpolated ones, so an alloy's strains can be out by that much. Two B cations in equal amounts are in rock-salt order, whose gap may be far from a random alloy's. The layers share an AO plane at one interface and a BO₂ plane at the other, and the barriers are the mean of the two. Those planes leave no charge even where the cations' valences differ, so any electron gas is left out.", "definitions": "The barrier for electrons is the second layer's conduction edge less the first's, and that for holes is the first's valence edge less the second's. Of the four methods, the last is the result, and the only one that the check against measurements speaks of. The substrate only sets the lattice in the plane. Strain is positive under tension, against a lattice that in an alloy is interpolated linearly between calculated ones.", "barriers_from_the_first_layer_into_the_second_eV": {"r²SCAN": {"electrons": 1.65, "holes": -0.083}, "HSE06": {"electrons": 1.638, "holes": -0.11}, "dielectric-dependent hybrid": {"electrons": 1.747, "holes": 0.226}, "that hybrid with spin–orbit coupling": {"electrons": 1.783, "holes": 0.225}}, "calculated_alignment": "straddling (type I)", "layers": [{"material": "KNbO₃", "is_an_ordered_model_of_an_alloy": false, "strains_along_the_cell_vectors_in_the_plane_percent": [1.86, 1.86], "principal_strains_in_the_plane_percent": [1.86, 1.86], "strain_along_the_growth_percent": -0.67, "mean_bonds_A": {"Nb–O": 2.018}, "mean_B_O_B_angles_degrees": {"in the plane": 180.0, "across the plane": 180.0}, "electronic_permittivity_r2scan": 5.84, "share_of_exact_exchange": 0.171, "orbitals_of_the_edges_r2scan": {"valence": {"O 2p": 1.0}, "conduction": {"Nb 4d": 1.0}}, "gap_eV": {"r²SCAN": 1.831, "HSE06": 2.698, "dielectric-dependent hybrid": 2.786, "that hybrid with spin–orbit coupling": 2.75}, "structure_before_relaxing_A": {"symbols": ["O", "O", "O", "O", "O", "O", "O", "O", "O", "O", "O", "O", "Nb", "Nb", "Nb", "Nb", "K", "K", "K", "K"], "cell": [[5.757, 0.0, 0.0], [0.0, 5.757, 0.0], [0.0, 0.0, 7.90422]], "positions": [[1.295325, 1.583175, -0.197634], [4.173825, 1.295325, 0.197634], [1.583175, 4.461675, -0.197634], [4.461675, 4.173825, 0.197634], [0.287809, 0.0, 1.976055], [2.590691, 2.8785, 1.976055], [1.295325, 1.583175, 4.149744], [4.173825, 1.295325, 3.754477], [1.583175, 4.461675, 4.149744], [4.461675, 4.173825, 3.754477], [-0.287809, 0.0, 5.928165], [3.166309, 2.8785, 5.928165], [0.0, 0.0, 0.0], [2.8785, 2.8785, 0.0], [0.0, 0.0, 3.95211], [2.8785, 2.8785, 3.95211], [2.8785, 0.0, 1.976055], [0.0, 2.8785, 1.976055], [2.8785, 0.0, 5.928165], [0.0, 2.8785, 5.928165]]}, "structure_after_relaxing_A": {"symbols": ["O", "O", "O", "O", "O", "O", "O", "O", "O", "O", "O", "O", "Nb", "Nb", "Nb", "Nb", "K", "K", "K", "K"], "cell": [[5.757, 0.0, 0.0], [0.0, 5.757, 0.0], [0.0, 0.0, 7.938429]], "positions": [[1.439222, 1.439242, 7.938157], [4.317722, 1.439258, 0.000272], [1.439278, 4.317742, 7.938157], [4.317778, 4.317758, 0.000272], [0.000407, -7e-06, 1.984607], [2.878093, 2.878493, 1.984607], [1.439222, 1.439242, 3.969487], [4.317722, 1.439258, 3.968943], [1.439278, 4.317742, 3.969487], [4.317778, 4.317758, 3.968943], [5.756593, 7e-06, 5.953822], [2.878907, 2.878507, 5.953822], [-0.0, -0.0, 0.0], [2.8785, 2.8785, 0.0], [-0.0, -0.0, 3.969215], [2.8785, 2.8785, 3.969215], [2.87848, 4e-06, 1.984607], [2e-05, 2.878504, 1.984607], [2.87852, -4e-06, 5.953822], [-2e-05, 2.878496, 5.953822]]}}, {"material": "La₀.₅Y₀.₅InO₃", "is_an_ordered_model_of_an_alloy": true, "strains_along_the_cell_vectors_in_the_plane_percent": [0.0, 0.0], "principal_strains_in_the_plane_percent": [0.0, 0.0], "strain_along_the_growth_percent": 0.44, "mean_bonds_A": {"In–O": 2.17}, "mean_B_O_B_angles_degrees": {"in the plane": 141.6, "across the plane": 137.0}, "electronic_permittivity_r2scan": 4.36, "share_of_exact_exchange": 0.229, "orbitals_of_the_edges_r2scan": {"valence": {"O 2p": 0.941, "In 4d": 0.052}, "conduction": {"O 2s": 0.257, "O 2p": 0.148, "In 5s": 0.333, "La 5s": 0.01, "La 6s": 0.143, "Y 4s": 0.006, "Y 5s": 0.097}}, "gap_eV": {"r²SCAN": 3.398, "HSE06": 4.226, "dielectric-dependent hybrid": 4.759, "that hybrid with spin–orbit coupling": 4.759}, "structure_before_relaxing_A": {"symbols": ["O", "O", "O", "O", "O", "O", "O", "O", "O", "O", "O", "O", "In", "In", "In", "In", "La", "Y", "La", "Y"], "cell": [[5.757, 0.0, 0.0], [0.0, 5.757, 0.0], [0.0, 0.0, 8.142]], "positions": [[1.295325, 1.583175, -0.203541], [4.173825, 1.295325, 0.203541], [1.583175, 4.461675, -0.203541], [4.461675, 4.173825, 0.203541], [0.287863, 0.0, 2.0355], [2.590637, 2.8785, 2.0355], [1.295325, 1.583175, 4.274541], [4.173825, 1.295325, 3.867459], [1.583175, 4.461675, 4.274541], [4.461675, 4.173825, 3.867459], [-0.287863, 0.0, 6.1065], [3.166363, 2.8785, 6.1065], [0.0, 0.0, 0.0], [2.8785, 2.8785, 0.0], [0.0, 0.0, 4.071], [2.8785, 2.8785, 4.071], [2.8785, 0.0, 2.0355], [0.0, 2.8785, 2.0355], [2.8785, 0.0, 6.1065], [0.0, 2.8785, 6.1065]]}, "structure_after_relaxing_A": {"symbols": ["O", "O", "O", "O", "O", "O", "O", "O", "O", "O", "O", "O", "In", "In", "In", "In", "La", "Y", "La", "Y"], "cell": [[5.757, 0.0, 0.0], [0.0, 5.757, 0.0], [0.0, 0.0, 8.17775]], "positions": [[1.09892, 1.784112, 7.600979], [4.016213, 1.148228, 0.518042], [1.740787, 4.608772, 7.659708], [4.65808, 3.972888, 0.576771], [0.645577, 0.39198, 2.044437], [2.062054, 3.133154, 2.044437], [1.09892, 1.784112, 4.665646], [4.016213, 1.148228, 3.570833], [1.740787, 4.608772, 4.606917], [4.65808, 3.972888, 3.512104], [5.111423, -0.39198, 6.133312], [3.694946, 2.623846, 6.133312], [-0.0, 0.0, -0.0], [2.8785, 2.8785, -0.0], [-0.0, 0.0, 4.088875], [2.8785, 2.8785, 4.088875], [2.939625, -0.300304, 2.044437], [-0.115959, 2.567547, 2.044437], [2.817375, 0.300304, 6.133312], [0.115959, 3.189453, 6.133312]]}}], "superlattice": {"thicknesses_A": {"KNbO₃": 21.8, "La₀.₅Y₀.₅InO₃": 26.6}, "atoms_held": [1, 3, 6, 8, 11, 14, 17, 20, 23, 26, 29, 31, 34, 36, 39, 42, 45, 48, 51, 53, 56, 59, 63, 66, 70, 73, 76, 79, 82, 85, 89, 92, 95, 98, 102, 105, 108, 111, 115, 118], "structure_before_relaxing_A": {"symbols": ["O", "O", "O", "O", "O", "O", "O", "O", "O", "O", "O", "O", "O", "O", "O", "O", "O", "O", "O", "O", "O", "O", "O", "O", "O", "O", "O", "O", "O", "O", "O", "O", "O", "Nb", "Nb", "Nb", "Nb", "Nb", "Nb", "Nb", "Nb", "Nb", "Nb", "Nb", "K", "K", "K", "K", "K", "K", "K", "K", "K", "K", "K", "O", "O", "O", "O", "O", "O", "O", "O", "O", "O", "O", "O", "O", "O", "O", "O", "O", "O", "O", "O", "O", "O", "O", "O", "O", "O", "O", "O", "O", "O", "O", "O", "O", "O", "O", "O", "O", "O", "O", "In", "In", "In", "In", "In", "In", "In", "In", "In", "In", "In", "In", "In", "La", "La", "La", "Y", "Y", "Y", "La", "La", "La", "La", "Y", "Y", "Y"], "cell": [[5.757, 0.0, 0.0], [0.0, 5.757, 0.0], [0.0, 0.0, 48.408367]], "positions": [[1.439222, 1.439242, 48.408095], [1.439222, 1.439242, 7.938157], [1.439222, 1.439242, 15.876586], [4.317722, 1.439258, 7.938701], [4.317722, 1.439258, 15.87713], [1.439278, 4.317742, 48.408095], [1.439278, 4.317742, 7.938157], [1.439278, 4.317742, 15.876586], [4.317778, 4.317758, 7.938701], [4.317778, 4.317758, 15.87713], [0.000407, 5.756993, 1.984607], [0.000407, 5.756993, 9.923036], [0.000407, 5.756993, 17.861465], [2.878093, 2.878493, 1.984607], [2.878093, 2.878493, 9.923036], [2.878093, 2.878493, 17.861465], [1.439222, 1.439242, 3.969487], [1.439222, 1.439242, 11.907916], [1.439222, 1.439242, 19.846345], [4.317722, 1.439258, 3.968943], [4.317722, 1.439258, 11.907372], [4.317722, 1.439258, 19.845801], [1.439278, 4.317742, 3.969487], [1.439278, 4.317742, 11.907916], [1.439278, 4.317742, 19.846345], [4.317778, 4.317758, 3.968943], [4.317778, 4.317758, 11.907372], [4.317778, 4.317758, 19.845801], [5.756593, 7e-06, 5.953822], [5.756593, 7e-06, 13.892251], [2.878907, 2.878507, 5.953822], [2.878907, 2.878507, 13.892251], [2.878907, 2.878507, 21.83068], [-0.0, -0.0, -0.0], [-0.0, -0.0, 7.938429], [-0.0, -0.0, 15.876858], [2.8785, 2.8785, 7.938429], [2.8785, 2.8785, 15.876858], [-0.0, -0.0, 3.969215], [-0.0, -0.0, 11.907644], [-0.0, -0.0, 19.846073], [2.8785, 2.8785, 3.969215], [2.8785, 2.8785, 11.907644], [2.8785, 2.8785, 19.846073], [2.87848, 4e-06, 1.984607], [2.87848, 4e-06, 9.923036], [2.87848, 4e-06, 17.861465], [2e-05, 2.878504, 1.984607], [2e-05, 2.878504, 9.923036], [2e-05, 2.878504, 17.861465], [2.87852, 5.756996, 5.953822], [2.87852, 5.756996, 13.892251], [5.75698, 2.878496, 5.953822], [5.75698, 2.878496, 13.892251], [5.75698, 2.878496, 21.83068], [1.09892, 1.784112, 23.298346], [1.09892, 1.784112, 31.476096], [1.09892, 1.784112, 39.653846], [4.016213, 1.148228, 24.393159], [4.016213, 1.148228, 32.570909], [4.016213, 1.148228, 40.748659], [4.016213, 1.148228, 0.518042], [1.740787, 4.608772, 23.357075], [1.740787, 4.608772, 31.534825], [1.740787, 4.608772, 39.712575], [4.65808, 3.972888, 24.451888], [4.65808, 3.972888, 32.629638], [4.65808, 3.972888, 40.807388], [4.65808, 3.972888, 0.576771], [0.645577, 0.39198, 25.919554], [0.645577, 0.39198, 34.097304], [0.645577, 0.39198, 42.275054], [2.062054, 3.133154, 25.919554], [2.062054, 3.133154, 34.097304], [2.062054, 3.133154, 42.275054], [1.09892, 1.784112, 28.540763], [1.09892, 1.784112, 36.718513], [1.09892, 1.784112, 44.896263], [4.016213, 1.148228, 27.44595], [4.016213, 1.148228, 35.6237], [4.016213, 1.148228, 43.80145], [1.740787, 4.608772, 28.482034], [1.740787, 4.608772, 36.659784], [1.740787, 4.608772, 44.837534], [4.65808, 3.972888, 27.387221], [4.65808, 3.972888, 35.564971], [4.65808, 3.972888, 43.742721], [5.111423, 5.36502, 21.830679], [5.111423, 5.36502, 30.008429], [5.111423, 5.36502, 38.186179], [5.111423, 5.36502, 46.363929], [3.694946, 2.623846, 30.008429], [3.694946, 2.623846, 38.186179], [3.694946, 2.623846, 46.363929], [-0.0, -0.0, 23.875117], [-0.0, -0.0, 32.052867], [-0.0, -0.0, 40.230617], [2.8785, 2.8785, 23.875117], [2.8785, 2.8785, 32.052867], [2.8785, 2.8785, 40.230617], [2.8785, 2.8785, 0.0], [-0.0, -0.0, 27.963992], [-0.0, -0.0, 36.141742], [-0.0, -0.0, 44.319492], [2.8785, 2.8785, 27.963992], [2.8785, 2.8785, 36.141742], [2.8785, 2.8785, 44.319492], [2.939625, 5.456696, 25.919554], [2.939625, 5.456696, 34.097304], [2.939625, 5.456696, 42.275054], [5.641041, 2.567547, 25.919554], [5.641041, 2.567547, 34.097304], [5.641041, 2.567547, 42.275054], [2.817375, 0.300304, 21.830679], [2.817375, 0.300304, 30.008429], [2.817375, 0.300304, 38.186179], [2.817375, 0.300304, 46.363929], [0.115959, 3.189453, 30.008429], [0.115959, 3.189453, 38.186179], [0.115959, 3.189453, 46.363929]]}, "structure_after_relaxing_A": {"symbols": ["O", "O", "O", "O", "O", "O", "O", "O", "O", "O", "O", "O", "O", "O", "O", "O", "O", "O", "O", "O", "O", "O", "O", "O", "O", "O", "O", "O", "O", "O", "O", "O", "O", "Nb", "Nb", "Nb", "Nb", "Nb", "Nb", "Nb", "Nb", "Nb", "Nb", "Nb", "K", "K", "K", "K", "K", "K", "K", "K", "K", "K", "K", "O", "O", "O", "O", "O", "O", "O", "O", "O", "O", "O", "O", "O", "O", "O", "O", "O", "O", "O", "O", "O", "O", "O", "O", "O", "O", "O", "O", "O", "O", "O", "O", "O", "O", "O", "O", "O", "O", "O", "In", "In", "In", "In", "In", "In", "In", "In", "In", "In", "In", "In", "In", "La", "La", "La", "Y", "Y", "Y", "La", "La", "La", "La", "Y", "Y", "Y"], "cell": [[5.757, 0.0, 0.0], [0.0, 5.757, 0.0], [0.0, 0.0, 48.408367]], "positions": [[1.128948, 1.563801, 47.892741], [1.439222, 1.439242, 7.938157], [1.413165, 1.410169, 15.846752], [4.317722, 1.439258, 7.938701], [4.343391, 1.408527, 15.897545], [1.54999, 4.523097, 47.878989], [1.439278, 4.317742, 7.938157], [1.455014, 4.287462, 15.847335], [4.317778, 4.317758, 7.938701], [4.285235, 4.285372, 15.899497], [0.155643, 5.768181, 1.924284], [0.000407, 5.756993, 9.923036], [0.07919, 5.710581, 17.849471], [2.747473, 2.871181, 2.069027], [2.878093, 2.878493, 9.923036], [2.782018, 2.828397, 17.846024], [1.416581, 1.385514, 4.027554], [1.439222, 1.439242, 11.907916], [1.425173, 1.392187, 19.992204], [4.308928, 1.434675, 3.941568], [4.317722, 1.439258, 11.907372], [4.303243, 1.397412, 19.692103], [1.405693, 4.332056, 4.021868], [1.439278, 4.317742, 11.907916], [1.52703, 4.380276, 20.008589], [4.312768, 4.287389, 3.941659], [4.317778, 4.317758, 11.907372], [4.304931, 4.316721, 19.689553], [5.723321, -0.007367, 5.95894], [5.756593, 7e-06, 13.892251], [2.876111, 2.872424, 5.968442], [2.878907, 2.878507, 13.892251], [3.175666, 2.748051, 21.679982], [-0.098781, -0.004121, 0.008209], [0.0, 0.0, 7.938429], [0.003295, 0.180146, 15.873951], [2.8785, 2.8785, 7.938429], [2.866518, 3.059305, 15.871669], [0.185474, -0.019766, 4.008458], [0.0, 0.0, 11.907644], [-0.046073, 0.176045, 19.836547], [3.066952, 2.856631, 3.943423], [2.8785, 2.8785, 11.907644], [2.909829, 3.08532, 19.826237], [2.913178, -0.057952, 2.058586], [2.87848, 4e-06, 9.923036], [2.855031, 0.101468, 17.810124], [0.079998, 2.82749, 2.033541], [2e-05, 2.878504, 9.923036], [0.00832, 2.971954, 17.8311], [2.932087, 5.747378, 5.98216], [2.87852, 5.756996, 13.892251], [5.802338, 2.869076, 5.983493], [5.75698, 2.878496, 13.892251], [5.79791, 3.006561, 21.892881], [1.415207, 1.495168, 23.391174], [1.09892, 1.784112, 31.476096], [1.099634, 1.788575, 39.645581], [4.174173, 1.164503, 24.295778], [4.016213, 1.148228, 32.570909], [4.022407, 1.175043, 40.764918], [4.108346, 1.065065, 0.053579], [1.95442, 4.658686, 23.516916], [1.740787, 4.608772, 31.534825], [1.733687, 4.61738, 39.715112], [4.697965, 3.963575, 24.461818], [4.65808, 3.972888, 32.629638], [4.638938, 3.997304, 40.817299], [4.711741, 4.061176, 0.062545], [0.678992, 0.36602, 25.977699], [0.645577, 0.39198, 34.097304], [0.64077, 0.419421, 42.266507], [2.073075, 3.130351, 25.955087], [2.062054, 3.133154, 34.097304], [2.037169, 3.143758, 42.263489], [1.10961, 1.778362, 28.551855], [1.09892, 1.784112, 36.718513], [1.071102, 1.807159, 44.934631], [4.05245, 1.183784, 27.394868], [4.016213, 1.148228, 35.6237], [3.991369, 1.153611, 43.812543], [1.719679, 4.580353, 28.539995], [1.740787, 4.608772, 36.659784], [1.742264, 4.645557, 44.795948], [4.653055, 3.986533, 27.388332], [4.65808, 3.972888, 35.564971], [4.642298, 3.986335, 43.759405], [5.370209, 5.687122, 21.724826], [5.099613, 5.36809, 30.016276], [5.111423, 5.36502, 38.186179], [5.20364, 5.462736, 46.352264], [3.706609, 2.616183, 30.012001], [3.694946, 2.623846, 38.186179], [3.596941, 2.689153, 46.318511], [0.115206, -0.088647, 23.921206], [0.0, 0.0, 32.052867], [-0.005303, 0.014067, 40.226934], [2.894488, 2.844854, 23.94268], [2.8785, 2.8785, 32.052867], [2.87019, 2.886486, 40.225053], [2.905236, 2.911663, -0.035569], [0.005416, -0.006909, 27.982204], [0.0, 0.0, 36.141742], [0.002619, 0.024534, 44.294331], [2.88827, 2.888325, 27.977468], [2.8785, 2.8785, 36.141742], [2.829898, 2.883628, 44.296713], [2.979093, 5.479225, 25.86008], [2.939625, 5.456696, 34.097304], [2.934469, 5.464122, 42.27535], [5.654621, 2.540489, 25.965533], [5.641041, 2.567547, 34.097304], [5.613599, 2.588166, 42.277368], [2.844833, 0.268678, 21.901316], [2.811648, 0.301654, 30.012328], [2.817375, 0.300304, 38.186179], [2.808359, 0.278409, 46.35388], [0.129785, 3.194869, 30.008022], [0.115959, 3.189453, 38.186179], [0.041421, 3.204764, 46.411321]]}}, "run_times": ["r²SCAN relaxation of a strained layer in the DFT code, 4 runs (20 atoms): 28 to 126 s each on 16 vCPUs (Intel Xeon).", "r²SCAN bands and permittivity of a strained layer in the DFT code, 2 runs (20 atoms): 97 to 194 s each on 16 vCPUs (Intel Xeon).", "r²SCAN, HSE06, dielectric-dependent hybrid and spin–orbit levels of a strained layer in the DFT code, 2 runs (20 atoms): 170 to 303 s each on 16 vCPUs (Intel Xeon).", "r²SCAN relaxation of the superlattice (120 atoms): 482 s on 16 vCPUs (Intel Xeon)."]}